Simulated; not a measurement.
{"material": "amorphous Hf₆₅Al₂₂Si₁₃ oxide", "family": "amorphous high-κ oxides", "design": {"base": "Hf", "second": "Si", "second_percent": 13, "third": "Al", "third_percent": 22, "fourth": null, "fourth_percent": 0, "nitrogen": 0}, "nominal_atomic_percent": {"Al": 7.61, "Hf": 22.49, "O": 65.4, "Si": 4.5}, "method": "One cell of this glass, which learned potentials quenched from the melt and DFT then relaxed. One cell's values scatter about the glass's. Springs kept the hot anions from pairing. So fast a quench leaves more disorder than a real glass has, and the composition may really crystallise or unmix. VASP then calculated the cells in r²SCAN+rVV10 at one k-point, without spin. A cell counts as relaxed if no force is over 0.15 eV/Å. A learned potential proposes how the ions follow a strain or a field, and directions in which it slides are pinned. That can leave one cell's modulus a fifth too high. The moduli are Voigt's averages, an upper bound. Neighbours are counted within 1.32 times the cation's usual distance to its three nearest anions, and their means are over the cations. The mean bond length averages each kind of bond's median. The formation energy is from the elements' crystals and molecules, whose runs had their own cutoff and k-meshes, with no correction. The electrons' responses are plain r²SCAN's. The spectrum is of independent electrons on a finer mesh, with the empty bands raised by HSE06's shift. Tauc's line is fitted where α is 30,000 to 200,000 per cm, and no gap is given where it ends well below the cells' lowest transitions. The index is at 633 nm, from ε∞ in a finite field, with that spectrum's dispersion.", "check_against_measurements": {"summary": "Against measurements on dense films and bulk glasses of oxides and oxynitrides, this method's mean error, and its root-mean-square error in a change, were: density 1% low and 5% (45 cases); Young's modulus 18% low and 21% (29 cases); index 1% high and 3% (34 cases); dielectric constant κ 3% low and 37% (76 cases); Tauc gap 13% low and 23% (31 cases, and 1 with no value). Over amorphous materials of all sorts, they were 1% high and 2% for 50 bond lengths, and 1% high and 13% for 53 coordination numbers. No formation energy or thermal conductivity was compared.", "properties": {"density": {"bar": "met", "least_change_taken_as_resolved": "12%"}, "Young's modulus": {"bar": "missed, with an error in a change of 21% (23% among films), against a bar of 11% and 64% for predicting no change", "least_change_taken_as_resolved": "26%"}, "refractive index": {"bar": "missed, with an error in a change of 4.1% among films, against a bar of 3.5% and 19% for predicting no change", "least_change_taken_as_resolved": "7%"}, "dielectric constant κ": {"bar": "missed, with an error in a change of 37% (45% among films), against a bar of 15% and 90% for predicting no change", "least_change_taken_as_resolved": "57%"}, "Tauc gap": {"bar": "missed, with an error in a change of 23%, against a bar of 9% and 39% for predicting no change", "least_change_taken_as_resolved": "26%"}, "mean bond length": {"bar": "missed, with an error in a change of 2.7% among films, against a bar of 2% and 22% for predicting no change", "least_change_taken_as_resolved": "4%"}, "mean coordination number": {"bar": "missed, with an error in a change of 13% (15% among films), against a bar of 10% and 69% for predicting no change", "least_change_taken_as_resolved": "17%"}}}, "atoms_in_the_cell": {"Al": 8, "Hf": 22, "O": 66, "Si": 5}, "density_g_per_cm3": 6.949, "youngs_modulus_gpa": 133.824, "mean_coordination": 5.371, "mean_bond_length_angstrom": 1.99, "formation_energy_ev_per_atom": -3.473, "bulk_modulus_gpa": 108.559, "shear_modulus_gpa": 51.688, "failures": [], "structure_from_the_learned_potential": {"cubic_cell_side_angstrom": 10.867, "positions_angstrom": {"Al": [[9.276, 10.258, 10.664], [5.296, 4.674, 3.111], [5.225, 8.464, 5.932], [10.323, 5.911, 6.938], [0.203, 2.751, 8.155], [4.948, 0.064, 7.866], [0.715, 8.783, 5.614], [3.011, 9.0, 3.451]], "Hf": [[6.078, 4.51, 8.855], [2.184, 4.813, 9.954], [9.08, 4.623, 10.682], [0.146, 0.162, 2.889], [8.776, 10.778, 4.87], [1.785, 9.473, 0.678], [3.953, 7.689, 9.202], [3.783, 2.716, 4.828], [0.145, 2.026, 0.184], [5.613, 0.069, 4.338], [0.683, 6.389, 3.917], [6.979, 5.184, 5.697], [7.083, 7.336, 10.458], [10.685, 10.649, 7.83], [1.751, 3.615, 2.638], [8.298, 7.902, 7.174], [10.775, 7.492, 10.09], [7.476, 9.232, 2.377], [10.576, 3.055, 5.189], [8.137, 2.826, 2.915], [5.036, 10.239, 0.27], [3.585, 5.67, 6.478]], "O": [[8.648, 0.772, 9.757], [0.931, 1.847, 2.136], [10.788, 10.848, 0.727], [6.665, 7.426, 6.01], [5.43, 6.273, 9.595], [7.715, 5.487, 9.51], [9.572, 6.761, 3.348], [1.875, 3.196, 8.629], [3.217, 10.821, 0.318], [0.488, 1.129, 9.2], [10.173, 3.319, 9.575], [9.103, 6.762, 0.022], [10.8, 4.222, 6.94], [4.645, 9.684, 9.023], [7.874, 9.385, 0.373], [7.014, 5.704, 3.74], [5.716, 10.183, 2.25], [10.767, 10.089, 4.724], [9.166, 10.203, 2.717], [8.622, 5.927, 6.505], [4.984, 4.601, 4.882], [1.737, 2.701, 4.61], [1.196, 9.564, 7.082], [1.638, 3.479, 0.531], [10.179, 9.418, 9.417], [5.255, 8.255, 0.07], [2.167, 5.624, 5.146], [6.122, 0.925, 10.676], [3.657, 1.224, 7.898], [2.093, 8.307, 9.892], [1.97, 5.807, 2.329], [9.346, 2.646, 1.124], [7.367, 7.297, 1.864], [3.486, 3.547, 6.731], [9.159, 9.654, 6.691], [5.497, 10.171, 6.38], [6.427, 1.253, 8.191], [10.768, 1.655, 6.769], [0.15, 4.42, 3.657], [10.023, 7.085, 8.19], [4.488, 8.986, 4.379], [5.546, 5.396, 7.164], [7.342, 3.125, 9.92], [1.767, 8.155, 4.33], [7.112, 3.54, 7.143], [6.337, 3.382, 2.583], [4.261, 3.56, 9.269], [8.162, 1.201, 6.273], [3.695, 3.585, 2.982], [10.863, 7.137, 5.757], [8.51, 4.849, 1.798], [7.326, 1.076, 3.688], [2.783, 5.925, 8.328], [3.245, 6.174, 0.09], [0.377, 5.525, 10.192], [4.669, 6.077, 2.319], [7.334, 8.289, 8.772], [1.932, 10.177, 2.675], [3.1, 8.158, 1.848], [3.895, 0.91, 4.051], [7.294, 9.476, 4.422], [8.574, 3.71, 4.714], [0.275, 8.245, 1.027], [9.889, 1.561, 3.976], [5.629, 1.853, 5.699], [4.071, 7.67, 7.02]], "Si": [[3.309, 6.534, 1.667], [8.217, 6.164, 2.72], [7.227, 1.531, 9.722], [6.884, 2.004, 6.722], [3.373, 2.757, 8.149]]}}, "structure_relaxed_by_dft": {"cubic_cell_side_angstrom": 10.846, "positions_angstrom": {"Al": [[9.256, 10.243, 10.639], [5.293, 4.667, 3.106], [5.235, 8.453, 5.917], [10.312, 5.902, 6.932], [0.193, 2.739, 8.133], [4.934, 0.058, 7.853], [0.734, 8.762, 5.605], [3.014, 8.996, 3.437]], "Hf": [[6.067, 4.501, 8.849], [2.199, 4.794, 9.922], [9.077, 4.626, 10.655], [0.146, 0.169, 2.891], [8.77, 10.743, 4.867], [1.767, 9.47, 0.678], [3.943, 7.672, 9.186], [3.762, 2.712, 4.815], [0.155, 2.023, 0.18], [5.599, 0.074, 4.321], [0.674, 6.389, 3.888], [6.973, 5.166, 5.687], [7.067, 7.318, 10.442], [10.672, 10.621, 7.817], [1.746, 3.618, 2.626], [8.286, 7.877, 7.167], [10.771, 7.475, 10.081], [7.463, 9.205, 2.383], [10.554, 3.05, 5.179], [8.123, 2.809, 2.9], [5.016, 10.222, 0.281], [3.587, 5.668, 6.454]], "O": [[8.631, 0.762, 9.708], [0.923, 1.852, 2.133], [10.752, 10.83, 0.736], [6.663, 7.4, 5.992], [5.415, 6.254, 9.583], [7.704, 5.491, 9.484], [9.523, 6.768, 3.359], [1.861, 3.183, 8.602], [3.196, 10.819, 0.314], [0.499, 1.118, 9.19], [10.142, 3.298, 9.548], [9.094, 6.749, 0.029], [10.781, 4.209, 6.925], [4.634, 9.668, 9.018], [7.861, 9.372, 0.384], [6.98, 5.684, 3.724], [5.699, 10.159, 2.252], [10.767, 10.079, 4.732], [9.148, 10.178, 2.737], [8.609, 5.902, 6.513], [4.968, 4.605, 4.877], [1.719, 2.697, 4.603], [1.211, 9.529, 7.082], [1.637, 3.487, 0.531], [10.182, 9.399, 9.416], [5.242, 8.236, 0.072], [2.157, 5.603, 5.123], [6.129, 0.915, 10.68], [3.642, 1.214, 7.864], [2.079, 8.294, 9.875], [1.973, 5.806, 2.315], [9.326, 2.635, 1.118], [7.339, 7.272, 1.847], [3.482, 3.544, 6.714], [9.147, 9.634, 6.686], [5.492, 10.155, 6.372], [6.4, 1.251, 8.179], [10.743, 1.64, 6.753], [0.134, 4.42, 3.638], [10.008, 7.078, 8.181], [4.486, 8.961, 4.372], [5.54, 5.379, 7.156], [7.329, 3.123, 9.903], [1.774, 8.14, 4.312], [7.106, 3.531, 7.141], [6.325, 3.375, 2.563], [4.239, 3.552, 9.257], [8.149, 1.195, 6.261], [3.688, 3.581, 2.979], [10.845, 7.121, 5.739], [8.497, 4.836, 1.789], [7.314, 1.064, 3.675], [2.773, 5.916, 8.3], [3.23, 6.184, 0.07], [0.378, 5.501, 10.149], [4.667, 6.056, 2.292], [7.328, 8.29, 8.763], [1.928, 10.163, 2.671], [3.107, 8.162, 1.835], [3.867, 0.9, 4.05], [7.266, 9.454, 4.425], [8.539, 3.708, 4.701], [0.282, 8.213, 1.056], [9.861, 1.559, 3.976], [5.62, 1.86, 5.677], [4.085, 7.653, 7.002]], "Si": [[3.31, 6.539, 1.648], [8.187, 6.146, 2.711], [7.21, 1.528, 9.699], [6.87, 2.0, 6.708], [3.36, 2.747, 8.128]]}}, "run_times": ["melt and quench on the learned potential PET-MAD-S 1.6 (with VASP's single points, to correct its pressure), 6 runs (96 to 101 atoms): 6,664 to 7,515 s each on 4 vCPUs (AMD EPYC).", "r²SCAN+rVV10 relaxation in VASP, 6 runs (96 to 101 atoms): 262 to 492 s each on 16 vCPUs (AMD EPYC, Intel Xeon).", "r²SCAN response to a field in VASP, 4 runs (96 to 101 atoms): 892 to 3,286 s each on 16 vCPUs (AMD EPYC, Intel Xeon).", "r²SCAN+rVV10 force constants in VASP, 4 runs (96 to 101 atoms): 435 to 1,059 s each on 16 vCPUs (AMD EPYC, Intel Xeon).", "r²SCAN+rVV10 elastic constants in VASP, 6 runs (96 to 101 atoms): 597 to 1,637 s each on 16 vCPUs (AMD EPYC, Intel Xeon).", "HSE06 levels in VASP, 4 runs (96 to 101 atoms): 160 to 528 s each on 16 vCPUs (AMD EPYC, Intel Xeon).", "r²SCAN optical spectrum in VASP, 4 runs (96 to 101 atoms): 450 to 981 s each on 16 vCPUs (AMD EPYC, Intel Xeon)."]}